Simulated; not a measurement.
{"film": "amorphous CaMgSi₂O₆", "guest": "Mg", "method": "Plane-wave PAW DFT in our DFT code, at Γ, in fixed periodic cells with one added atom of the guest. Many starts were proposed by a learned potential, and r²SCAN found every structure here, with a cutoff of 330 eV, coarse grids and a held total spin. Energies are single points at those structures, with a free spin and the program's search for lower electronic states, in r²SCAN, r²SCAN+rVV10 and PBEsol at 570 eV, and in HSE06 and DD-PBE0 at 510 eV. (The cutoffs are smooth, and the program's warnings quote their upper ends, 10% higher.) Another method may prefer another site, spin or path than r²SCAN's. DD-PBE0 is PBE0 with 1/ε∞ of exact exchange, here 0.38. A full shell with a wide gap was tested for a magnetic state only in r²SCAN. There is no spin–orbit coupling, and no thermal or zero-point term. A cell's highest filled and lowest empty Kohn–Sham levels are given where they lie at the guest, shifted for its images, which can put them outside the gap.", "cells": "The film is modelled by 6 periodic cells, with no surface, which were chosen from 8 for a low energy, a wide gap and few dangling bonds. First the learned potential PET-MAD-S 1.6 quenched them from the melt at a median rate of about 70 K/ps, with springs to keep hot anions from pairing. r²SCAN, in an earlier build of our DFT code, then aged each by keeping whichever of over 100 local disturbances lowered it, and r²SCAN+rVV10 relaxed it to zero stress. This record uses 2 of them.", "check_against_measurements": "We found no measured energy of solution or charge level to check these against. Ten ions' bonds in silica, two silicate glasses and As₂Se₃ were a mean of 3.7% from those in X-ray absorption, and mostly too long, which missed our mark of 3%. The measured ions have compensating charges nearby, which these lack, and six are in a glass of another composition.", "known_errors": "Cells scatter by a median 0.14 eV, and in 10 trials another seed's first search moved the stablest energy by a mean of 0.15 eV (each about 6% of a typical one), and at worst by 0.65 eV. In cells four times as large, 9 energies at charge +1 moved by a mean of 0.02 eV (about 1%), 16 at +2 by 0.10 eV (2%), and 10 at higher charges by 0.25 eV (5%), and at worst by 0.53 eV. About a tenth of charged sites have a potential that is centred away from the guest, and can be further off. VASP's r²SCAN, at the same structures, differed from 21 energies of solution by a mean of 0.04 eV (1.5%). A search twice as hard found a site over 0.1 eV lower for 16 of 81 charges, and ended that much higher for 3. Real films have rarer and deeper sites, and other defects, than a few small cells do, and their density may differ.", "film_alone": {"atoms_in_a_cell": {"Ca": 11, "Mg": 11, "O": 66, "Si": 22}, "density_g_per_cm3": 2.88, "r²SCAN_permittivity_at_Γ_as_a_median_of_three_cells": {"static": 7.91, "optical": 2.63}, "gap_at_Γ_eV": {"r²SCAN": 4.8, "r²SCAN+rVV10": 4.7, "PBEsol": 4.13, "HSE06": 5.9, "DD-PBE0": 7.95}}, "definitions": "An energy of solution is that of moving one atom from its own crystal (hcp Mg, relaxed in each semilocal method on a dense mesh), or from the vacuum, to the lowest site found in a cell. Any electrons go to or from the middle of that method's gap. A real contact sets another Fermi level, and each eV higher adds the charge × 1 eV, so a negative energy needn't mean that the metal dissolves. A charge is the whole cell's, and needn't be the guest's oxidation state. Its images are corrected by Kumagai and Oba's scheme. Charges from 0 to +2 were tried. A learned potential relaxed over 100 starts in a cell, in its voids and its bonds, and at each charge r²SCAN relaxed the lowest few and some others. In cell 1 r²SCAN also started from low sites found there for Cu, Ti and Ru. In cell 2 r²SCAN also started from low sites found there for Mo, Co and Ir. The guest replaces no atom, so a slow reaction with the film could end lower. A charge has values only if r²SCAN leaves no loose electron, hole or spin in the film in at least half of the cells, though the film's own bonds may take up or give a pair of electrons. A level under 0 or over the gap lies in a band. Two of the film's atoms count as bonded up to 0.33 Å over their covalent radii's sum, unless both are Si, Ge, B or P and they share two or more N, O or C neighbours. A bond is listed as broken or made only if their distance also changes by over 0.5 Å, and a metal's contacts with metals, Si or Ge aren't listed.", "stablest_charge_at_mid-gap": {"r²SCAN": "+2", "r²SCAN+rVV10": "+2", "PBEsol": "+2", "HSE06": "+2", "DD-PBE0": "+2"}, "mean_charge_levels_over_the_valence_edge_eV": {"r²SCAN": {"+2/0": 3.63}, "r²SCAN+rVV10": {"+2/0": 3.62}, "PBEsol": {"+2/0": 3.21}, "HSE06": {"+2/0": 4.46}, "DD-PBE0": {"+2/0": 5.75}}, "methods_agree_on": {"the_stablest_charge": true, "the_sign_from_its_crystal": true, "the_sign_from_the_free_atom": true}, "by_charge": {"0": {"mean_from_its_crystal_eV": {"r²SCAN": -0.38, "r²SCAN+rVV10": -0.51, "PBEsol": -0.36}, "mean_from_the_free_atom_eV": {"r²SCAN": -2.09, "r²SCAN+rVV10": -2.32, "PBEsol": -2.08, "HSE06": -1.63, "DD-PBE0": -1.62}, "r²SCAN_lowest_sites": {"cell 1": {"film's_bonds_changed": {"broken": {"Ca–O": 5, "Mg–O": 4, "Si–O": 1}, "made": {"Ca–O": 5, "Mg–O": 2, "Si–Si": 1}}, "neighbours_Å": "O 2.00, O 2.02, O 2.04, O 2.09, O 2.30", "guest's_Bader_charge_e": 1.77, "cell's_moment_μB": 0, "atoms_within_3.6_Å_of_the_guest_xyz": "O -1.52 0.44 -1.23; O 0.01 -0.51 1.95; O 2.01 0.05 0.38; O -0.01 -2.05 -0.42; O 0.15 2.23 0.58; Si -1.28 0.07 2.70; O -2.17 1.13 1.81; Ca 1.57 -2.31 1.34; Ca 1.74 1.24 2.31; Ca -1.46 2.69 -1.01; Si 3.14 -0.61 -0.55; Si -0.63 -2.74 -1.72; Si -2.67 -0.51 -1.89; O 2.53 -0.40 -2.13; O 0.85 1.49 -2.86"}, "cell 2": {"from_its_crystal_eV": -0.39, "film's_bonds_changed": {"broken": {"Ca–O": 1, "Mg–O": 2, "Si–O": 2}, "made": {"Mg–O": 3}}, "neighbours_Å": "O 2.00, O 2.09, O 2.13, O 2.22, Si 2.70", "guest's_Bader_charge_e": 1.73, "cell's_moment_μB": 0, "highest_filled_level": {"over_the_film's_valence_edge_eV": 2.01, "share_on_the_guest": 0.11}}}}}, "charges_with_no_value": {"+1": "In r²SCAN an electron lies in the film, away from the guest, in most or all of the cells."}, "run_times": ["the guest's starting places, by geometry alone, 2 runs: 13 to 14 s each on 4 vCPUs (Intel Xeon).", "relaxations with a learned potential, and not DFT, 12 runs (111 atoms): 8 to 40 s each on one shared H100.", "relaxations at each charge, in r²SCAN at the searches' cutoff, in our DFT code, 2 runs (111 atoms): 1,500 to 2,460 s each on 8 vCPUs (Intel Xeon).", "relaxations at each charge, in r²SCAN at the searches' cutoff, in our DFT code, 8 runs (111 atoms): 50 to 292 s each on 4 vCPUs (AMD EPYC 9755).", "single points in r²SCAN, then r²SCAN+rVV10, then PBEsol, with the search for lower states, in our DFT code, 8 runs (110 to 111 atoms): 50 to 245 s each on 8 vCPUs (AMD EPYC, AMD EPYC 9755, Intel Xeon).", "single points in HSE06, then DD-PBE0, with the search for lower states, in our DFT code, 2 runs (110 atoms): 20 to 23 s each on one H200.", "relaxations of the film with the guest taken out, in r²SCAN at the searches' cutoff, in our DFT code, 4 runs (110 atoms): 159 to 568 s each on 4 vCPUs (AMD EPYC, AMD EPYC 9755).", "single points in r²SCAN, with the search for lower states, in our DFT code, 4 runs (110 atoms): 84 to 135 s each on 8 vCPUs (AMD EPYC, AMD EPYC 9755).", "single points in HSE06, then DD-PBE0, with the search for lower states, in our DFT code, 6 runs (111 atoms): 14 to 23 s each on one H100.", "the free atom in r²SCAN, in our DFT code (1 atoms): 39 s on 8 vCPUs (AMD EPYC).", "the free atom in r²SCAN+rVV10, in our DFT code (1 atoms): 51 s on 8 vCPUs (AMD EPYC).", "the free atom in PBEsol, in our DFT code (1 atoms): 7 s on 8 vCPUs (AMD EPYC).", "the free atom in HSE06, in our DFT code (1 atoms): 27 s on 8 vCPUs (AMD EPYC).", "the free atom in DD-PBE0, in our DFT code (1 atoms): 47 s on 8 vCPUs (Intel Xeon).", "the guest's own crystal, relaxed in r²SCAN, in our DFT code (2 atoms): 18 s on 8 vCPUs (AMD EPYC).", "the guest's own crystal, relaxed in r²SCAN+rVV10, in our DFT code (2 atoms): 13 s on 8 vCPUs (AMD EPYC).", "the guest's own crystal, relaxed in PBEsol, in our DFT code (2 atoms): 9 s on 8 vCPUs (AMD EPYC)."]}